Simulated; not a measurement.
{"formula": "BaPdAuGe2", "space_group": "P4/nmm", "property": "Bader charges", "method": {"name": "r²SCAN, with Bader's analysis of the density", "program": "our DFT code", "known_error": "In our tests on over 100 crystals, our DFT code's and VASP's mean charges of an element differed by 0.01 e in the median, and by about 0.3 e at most, in perchlorates, where our DFT code's match a calculation with all the electrons."}, "notes": ["Sites are numbered by element in the order of the structure's list, and are given only where an element's atoms differ by 0.05 e or more.", "A Bader charge is not an oxidation state: in a salt it's usually smaller, and in an alloy it also counts how the atoms share the space.", "Our own script averages the atoms' charges, and gives any maximum of the density on a bond between two like atoms of a non-metal or metalloid to those atoms.", "Electrons between the atoms, as in an electride, count as an atom's unless the density has a maximum there.", "The values leave out spin–orbit coupling."], "values": {"mean_charges_e": {"Ba": 1.28, "Pd": -0.69, "Au": -0.63, "Ge": 0.02}, "charges_of_unlike_sites_e": {"Ge1": -0.01, "Ge2": 0.05}, "mean_basin_volumes_Å3": {"Ba": 24.6, "Pd": 21.9, "Au": 23.9, "Ge": 19.4}}, "structure": {"origin_choice": 2, "cell": {"a": 4.58, "c": 10.406}, "sites": [["Ba", "2c", 0.25, 0.25, 0.2543], ["Pd", "2c", 0.25, 0.25, 0.6163], ["Au", "2a", 0.75, 0.25, 0], ["Ge", "2b", 0.75, 0.25, 0.5], ["Ge", "2c", 0.25, 0.25, 0.866]], "relaxed_in": "r²SCAN", "starting_structure": "a calculated one from the Open Quantum Materials Database"}, "ground_state": {"method": "r²SCAN", "program": "our DFT code", "energy_above_hull_meV_per_atom": 37, "magnetic_order": "none"}, "run_times": {"this_property": ["Our DFT code, r²SCAN single point with Bader charges (10 atoms, 384 k-points): 26 s on 4 vCPUs (AMD EPYC)."]}}